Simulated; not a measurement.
{"formula": "TlTaS3", "space_group": "Pnma", "property": "Bader charges", "method": {"name": "r²SCAN, with Bader's analysis of the density", "program": "our DFT code", "known_error": "In our tests on over 100 crystals, our DFT code's and VASP's mean charges of an element differed by 0.01 e in the median, and by about 0.3 e at most, in perchlorates, where our DFT code's match a calculation with all the electrons."}, "notes": ["Sites are numbered by element in the order of the structure's list, and are given only where an element's atoms differ by 0.05 e or more.", "A Bader charge is not an oxidation state: in a salt it's usually smaller, and in an alloy it also counts how the atoms share the space.", "Our own script averages the atoms' charges, and gives any maximum of the density on a bond between two like atoms of a non-metal or metalloid to those atoms.", "The values leave out spin–orbit coupling."], "caution": "The crystal's structure or ground state is in some doubt; see the notes after the results.", "structure": {"cell": {"a": 9.34, "b": 3.519, "c": 14.456}, "sites": [["Tl", "4c", 0.0253, 0.25, 0.1726], ["Ta", "4c", 0.3389, 0.25, 0.9305], ["S", "4c", 0.2461, 0.25, 0.7875], ["S", "4c", 0.3082, 0.25, 0.5], ["S", "4c", 0.479, 0.25, 0.0982]], "relaxed_in": "r²SCAN", "starting_structure": "a measured one from the Crystallography Open Database"}, "values": {"mean_charges_e": {"Tl": 0.69, "Ta": 2.18, "S": -0.96}, "charges_of_unlike_sites_e": {"S1": -0.86, "S2": -0.99, "S3": -1.02}, "mean_basin_volumes_Å3": {"Tl": 27.1, "Ta": 12.2, "S": 26.5}}, "ground_state": {"method": "r²SCAN", "program": "our DFT code", "energy_above_hull_meV_per_atom": 0, "magnetic_order": "none"}, "notes_on_the_results": {"notes": ["The remaining notes are on the crystal's structure and ground state.", "Without spin–orbit coupling, a narrow gap in r²SCAN of a compound of Sb, Te, Hg or Tl can be too wide as well as too narrow."]}, "run_times": {"this_property": ["Our DFT code, r²SCAN single point with Bader charges (20 atoms, 84 k-points): 43 s on 4 vCPUs (AMD EPYC)."]}}